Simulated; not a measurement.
{"formula": "RaSr2(PO4)2", "space_group": "R-3m", "property": "refractive index and optical absorption", "method": {"name": "r²SCAN by independent particles, moved to HSE06's gap, without excitons, local fields, phonons or spin–orbit coupling", "program": "dft", "known_error": "In our tests on 54 crystals with direct gaps over 1.2 eV, it missed the refractive index measured below the gap by 3% on average, while Abbe numbers were about a quarter too high, and absorption near the edge was often only half the measured."}, "notes": ["The onsets share the error of HSE06's gap. In our tests on 19 crystals other than halides to which it gave over 6 eV, HSE06 missed the measured gap, mostly an edge of absorption, by 0.65 eV on average, and was usually too narrow.", "Coordinates of k are in the reciprocal axes of the conventional cell.", "The remaining notes are on the crystal's structure and ground state.", "Nearly all the compounds of Ra from which the hull is built are copies of like elements' compounds, so a missing competing phase is likelier than usual.", "The gap in r²SCAN is typically 20 to 30% too narrow, by our tests."], "structure": {"cell": {"a": 5.481, "c": 20.539}, "sites": [["Ra", "3a", 0, 0, 0], ["Sr", "6c", 0, 0, 0.2082], ["P", "6c", 0, 0, 0.412], ["O", "6c", 0, 0, 0.3369], ["O", "18h", 0.1531, 0.8469, 0.562]], "relaxed_in": "r²SCAN", "starting_structure": "a guess, made by putting other elements into another crystal's structure, with its cell estimated from like compounds, by learned potentials and a fit to DFT's volumes"}, "values": {"refractive_index_at_long_wavelengths": 1.73, "electronic_permittivity": 2.99, "refractive_index_at_589_nm": 1.74, "birefringence_at_long_wavelengths": 0.003, "birefringence_at_589_nm": 0.003, "abbe_number": 72, "onset_of_direct_absorption_at_1_per_μm_eV": 7.55, "onset_above_band_gap_eV": 0.54, "onset_of_direct_absorption_at_10_per_μm_eV": 7.81, "direct_absorption_at_589_nm_per_μm": 0, "efficiency_of_an_ideal_solar_cell_0.5_μm_thick_by_direct_absorption_percent": 0.0}, "ground_state": {"method": "r²SCAN", "program": "dft", "energy_above_hull_meV_per_atom": 29, "magnetic_order": "none"}, "notes_on_the_results": {"notes": ["Every transition is moved up by 1.01 eV, which makes the least direct gap 7.31 eV, as in HSE06. The band gap in HSE06 is 7.01 eV, and without phonons nothing is absorbed between the two.", "The transition across r²SCAN's least direct gap, at a point near k = (0.06, 0, 1.49), is weak: its Kane energy 2|p|²/m is 0.01 eV, as a mean over polarisations (0.02 across c and 0.01 along c). Several states lie at each end, and the Kane energy is summed over those at one end. The first transition at that point whose mean Kane energy is 1 eV or more lies 0.42 eV higher.", "Some polarisation reaches 1 per μm at 7.51 eV, and at 7.63 eV all of them do, a spread of 0.12 eV. By axis, it is first reached at 7.51 eV across c and 7.63 eV along c.", "Up to 14 eV, the mean ε₂, smoothed by 0.1 eV, has peaks of 3.5 at 10.3 eV and 3.5 at 12.2 eV."]}, "run_times": {"this_property": ["HSE06 single point with band energies (13 atoms, 36 k-points, bands at 4 k-points): 14 s on 16 vCPUs (Intel Xeon).", "r²SCAN single point with independent-particle optics, 2 runs (13 atoms, 108 k-points): 16 s (1 k-point for the optics, 42 empty bands) and 5.1 min (57 empty bands, k·p interpolation between the k-points) on 4 vCPUs (Intel Xeon).", "Together these used 25 vCPU-minutes."]}}